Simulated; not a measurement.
{"formula": "Pd3Au2In2", "space_group": "R-3m", "property": "Mössbauer parameters", "of": {"nucleus": "197Au"}, "method": {"name": "r²SCAN", "program": "dft", "known_error": "Those of linear gold(I) were 11 to 38% too small, and those of square-planar gold(III) up to 1.9 mm/s off, most of all where the measured one is near zero."}, "notes": ["Spin–orbit coupling is left out, which can move the gradients at and beside Au and In. In our tests it moved some heavy elements' by next to nothing, and Bi's in Bi₂Se₃ by over half."], "values": {"sites": {"Au": {"isomer_shift_mm_per_s": null, "quadrupole_splitting_mm_per_s": -1.11, "Vzz_1e21_V_per_m2": -10.5, "asymmetry": 0, "Vzz_axis": "along c (towards a neighbouring Pd)"}}}, "structure": {"cell": {"a": 4.558, "c": 20.421}, "sites": [["Pd", "3a", 0, 0, 0], ["Pd", "6c", 0, 0, 0.2742], ["Au", "6c", 0, 0, 0.1363], ["In", "6c", 0, 0, 0.409]], "relaxed_in": "r²SCAN", "starting_structure": "a calculated one from the Alexandria database"}, "ground_state": {"method": "r²SCAN", "program": "dft", "energy_above_hull_meV_per_atom": 67, "magnetic_order": "none"}, "notes_on_the_results": {"notes": ["The parameters are for atoms at rest. Velocities are for the γ ray of 77.3 keV. The splitting has the sign of eQVzz, for the ground level's tabulated quadrupole moment Q of +547 mb (Stone, IAEA, INDC(NDS)-0833, 2021).", "At Au the isomer shift comes out as +0.67 mm/s.", "By Löwdin's projections in the DFT code, Au's d orbitals hold 9.70 electrons, and dxy + dx²−y² − (dxz + dyz)/2 − dz² is 0.00, with z along the axis of Vzz. These counts move charge from anions to cations, so they compare only between sites with like neighbours, and to about 0.03 electron. A positive imbalance makes Vzz more positive, but uneven p orbitals, which aren't counted, often outweigh it.", "The isomer shift is against a source in Pt, from the density at the nucleus by a straight line that is fitted to the measured shifts of 12 sites. It misses those by nearly a fifth of their range, so the shift isn't given as a value."]}, "run_times": {"this_property": ["r²SCAN single point with electric field gradients (7 atoms, 4,000 k-points): 84 s on 4 vCPUs (Intel Xeon).", "r²SCAN single point with electric field gradients on a coarser k-mesh as a check (7 atoms, 1,568 k-points): 25 s on 4 vCPUs (Intel Xeon).", "r²SCAN single point (7 atoms, 864 k-points): 17 s on 4 vCPUs (AMD EPYC).", "Together these used 8.4 vCPU-minutes."]}}